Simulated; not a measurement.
{"formula": "C11H14N2O4", "space_group": "P-1", "property": "electric field gradients and quadrupole couplings", "method": {"name": "r²SCAN+rVV10", "program": "dft", "known_error": "In our tests on 74 crystals, 83 quadrupole couplings of various elements lay typically 10% from the measured ones, and within 25% four times in five, though small ones can be far off."}, "notes": ["The gradients are for atoms at rest. Vzz is the tensor's principal value of largest size. A coupling is the size of eQVzz/h, for the isotope's tabulated quadrupole moment Q (Stone, IAEA, INDC(NDS)-0833, 2021). A site's number counts its element's sites in the structure's order.", "Our tests had no ²H, and no ¹⁴N in a molecule. Where water or a CH₃, NH₃ or NH₄ group turns, a measured coupling is an average, and can be far smaller."], "caution": "Some of these results are doubtful; see the notes after them.", "structure": {"cell": {"a": 5.823, "b": 7.225, "c": 13.192, "alpha": 81.03, "beta": 80.21, "gamma": 87.07}, "sites": [["C", "2i", 0.0356, 0.2349, 0.3798], ["C", "2i", 0.0743, 0.5136, 0.805], ["C", "2i", 0.0843, 0.7035, 0.0345], ["C", "2i", 0.0951, 0.3527, 0.8764], ["C", "2i", 0.2138, 0.7479, 0.6441], ["C", "2i", 0.2449, 0.5681, 0.7187], ["C", "2i", 0.2643, 0.9149, 0.6955], ["C", "2i", 0.2993, 0.2387, 0.8635], ["C", "2i", 0.3792, 0.7506, 0.5406], ["C", "2i", 0.445, 0.4567, 0.7066], ["C", "2i", 0.4733, 0.2957, 0.7775], ["H", "2i", 0.0556, 0.1064, 0.4336], ["H", "2i", 0.0517, 0.8253, 0.9788], ["H", "2i", 0.0823, 0.3999, 0.1816], ["H", "2i", 0.0719, 0.3539, 0.4162], ["H", "2i", 0.1443, 0.9211, 0.7681], ["H", "2i", 0.1661, 0.2279, 0.3104], ["H", "2i", 0.2437, 0.0464, 0.6439], ["H", "2i", 0.3424, 0.8756, 0.4872], ["H", "2i", 0.3552, 0.6287, 0.5043], ["H", "2i", 0.4419, 0.902, 0.7126], ["H", "2i", 0.4654, 0.0202, 0.9082], ["H", "2i", 0.4139, 0.5096, 0.3571], ["H", "2i", 0.4391, 0.4049, 0.0676], ["H", "2i", 0.4381, 0.2458, 0.4507], ["O", "2i", 0.1667, 0.7618, 0.3161], ["O", "2i", 0.3162, 0.085, 0.9317], ["O", "2i", 0.2882, 0.9588, 0.1783], ["O", "2i", 0.4277, 0.686, 0.9323], ["N", "2i", 0.2791, 0.6125, 0.0214], ["N", "2i", 0.3148, 0.8131, 0.2407]], "relaxed_in": "r²SCAN+rVV10", "starting_structure": "a measured one from the Crystallography Open Database"}, "values": {"sites": {"C1": {"Vzz_1e21_V_per_m2": 0.54, "asymmetry": 0.29}, "C2": {"Vzz_1e21_V_per_m2": 3.33, "asymmetry": 0.1}, "C3": {"Vzz_1e21_V_per_m2": 2.57, "asymmetry": 0.46}, "C4": {"Vzz_1e21_V_per_m2": 1.51, "asymmetry": 0.68}, "C5": {"Vzz_1e21_V_per_m2": 0.58, "asymmetry": 0.27}, "C6": {"Vzz_1e21_V_per_m2": 2.68, "asymmetry": 0.08}, "C7": {"Vzz_1e21_V_per_m2": 0.8, "asymmetry": 0.14}, "C8": {"Vzz_1e21_V_per_m2": -3.12, "asymmetry": 0.35}, "C9": {"Vzz_1e21_V_per_m2": 0.51, "asymmetry": 0.26}, "C10": {"Vzz_1e21_V_per_m2": 3.04, "asymmetry": 0.39}, "C11": {"Vzz_1e21_V_per_m2": 2.81, "asymmetry": 0.59}, "H1": {"Vzz_1e21_V_per_m2": 2.82, "asymmetry": 0.04, "isotope": "2H", "quadrupole_coupling_size_MHz": 0.195, "highest_NQR_line_MHz": 0.148}, "H2": {"Vzz_1e21_V_per_m2": 2.72, "asymmetry": 0.06, "isotope": "2H", "quadrupole_coupling_size_MHz": 0.188, "highest_NQR_line_MHz": 0.144}, "H3": {"Vzz_1e21_V_per_m2": 2.87, "asymmetry": 0.06, "isotope": "2H", "quadrupole_coupling_size_MHz": 0.198, "highest_NQR_line_MHz": 0.151}, "H4": {"Vzz_1e21_V_per_m2": 2.78, "asymmetry": 0.04, "isotope": "2H", "quadrupole_coupling_size_MHz": 0.192, "highest_NQR_line_MHz": 0.146}, "H5": {"Vzz_1e21_V_per_m2": 2.79, "asymmetry": 0.05, "isotope": "2H", "quadrupole_coupling_size_MHz": 0.193, "highest_NQR_line_MHz": 0.147}, "H6": {"Vzz_1e21_V_per_m2": 2.81, "asymmetry": 0.04, "isotope": "2H", "quadrupole_coupling_size_MHz": 0.194, "highest_NQR_line_MHz": 0.148}, "H7": {"Vzz_1e21_V_per_m2": 2.78, "asymmetry": 0.04, "isotope": "2H", "quadrupole_coupling_size_MHz": 0.192, "highest_NQR_line_MHz": 0.146}, "H8": {"Vzz_1e21_V_per_m2": 2.81, "asymmetry": 0.03, "isotope": "2H", "quadrupole_coupling_size_MHz": 0.194, "highest_NQR_line_MHz": 0.147}, "H9": {"Vzz_1e21_V_per_m2": 2.83, "asymmetry": 0.03, "isotope": "2H", "quadrupole_coupling_size_MHz": 0.196, "highest_NQR_line_MHz": 0.148}, "H10": {"Vzz_1e21_V_per_m2": 2.8, "asymmetry": 0.05, "isotope": "2H", "quadrupole_coupling_size_MHz": 0.194, "highest_NQR_line_MHz": 0.147}, "H11": {"Vzz_1e21_V_per_m2": 3.0, "asymmetry": 0.15, "isotope": "2H", "quadrupole_coupling_size_MHz": 0.207, "highest_NQR_line_MHz": 0.163}, "H12": {"Vzz_1e21_V_per_m2": 2.93, "asymmetry": 0.05, "isotope": "2H", "quadrupole_coupling_size_MHz": 0.202, "highest_NQR_line_MHz": 0.154}, "H13": {"Vzz_1e21_V_per_m2": 2.94, "asymmetry": 0.25, "isotope": "2H", "quadrupole_coupling_size_MHz": 0.203, "highest_NQR_line_MHz": 0.165}, "H14": {"Vzz_1e21_V_per_m2": 2.81, "asymmetry": 0.01, "isotope": "2H", "quadrupole_coupling_size_MHz": 0.194, "highest_NQR_line_MHz": 0.146}, "O1": {"Vzz_1e21_V_per_m2": -22.1, "asymmetry": 0.68, "isotope": "17O", "quadrupole_coupling_size_MHz": 13.7, "highest_NQR_line_MHz": 3.82}, "O2": {"Vzz_1e21_V_per_m2": 13.9, "asymmetry": 0.45, "isotope": "17O", "quadrupole_coupling_size_MHz": 8.63, "highest_NQR_line_MHz": 2.5}, "O3": {"Vzz_1e21_V_per_m2": -20.2, "asymmetry": 0.96, "isotope": "17O", "quadrupole_coupling_size_MHz": 12.5, "highest_NQR_line_MHz": 3.32}, "O4": {"Vzz_1e21_V_per_m2": 20.4, "asymmetry": 0.65, "isotope": "17O", "quadrupole_coupling_size_MHz": 12.6, "highest_NQR_line_MHz": 3.54}, "N1": {"Vzz_1e21_V_per_m2": -10.4, "asymmetry": 0.73, "Vzz_axis": "at 34° to its shortest bond (to C)", "isotope": "14N", "quadrupole_coupling_size_MHz": 5.12, "highest_NQR_line_MHz": 4.78}, "N2": {"Vzz_1e21_V_per_m2": -2.14, "asymmetry": 0.46, "Vzz_axis": "at 56° to its shortest bond (to O)", "isotope": "14N", "quadrupole_coupling_size_MHz": 1.06, "highest_NQR_line_MHz": 0.918}}}, "ground_state": {"method": "r²SCAN+rVV10", "program": "dft", "energy_above_hull_meV_per_atom": 328, "magnetic_order": "none"}, "notes_on_the_results": {"notes": ["By Löwdin's projections, N1's p orbital along the axis of Vzz holds 1.51 electrons, and the two across it 1.07 each on average; N2's p orbital along the axis of Vzz holds 1.12 electrons, and the two across it 1.07 each on average. These counts move charge from anions to cations, so they compare only between sites with like neighbours, and to about 0.03 electron. In our tests such counts followed large changes of a gradient, but not always those of about 10%.", "Where the asymmetry is near 1, Vzz's sign and axis say little.", "The remaining notes are on the crystal's structure and ground state.", "Its volume ends 6% smaller than in the measured structure from which it began. The calculation leaves out thermal and zero-point expansion.", "In our tests on crystals of molecules, so narrow a gap in r²SCAN+rVV10 was typically 25 to 40% narrower than HSE06's, which may itself be too narrow."]}, "run_times": {"this_property": ["r²SCAN+rVV10 single point with electric field gradients (62 atoms, 80 k-points): 26 s on 16 vCPUs (Intel Xeon).", "r²SCAN+rVV10 single point (62 atoms, 80 k-points): 38 s on 16 vCPUs (Intel Xeon).", "Together these used 17 vCPU-minutes."]}}